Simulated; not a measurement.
{"formula": "RbBiP2S6", "space_group": "P2_1", "property": "relaxed structure and formation energy", "method": {"name": "r²SCAN+rVV10", "program": "dft"}, "notes": ["A learned potential took the relaxation's first steps, and DFT finished it. No distortion of lower symmetry was looked for, except any that an order of spins or orbitals brings, so the crystal may be unstable against one.", "The values with spin–orbit coupling rest on a further run, with no atom moved. All the others leave it out. In our tests on four compounds of Pb, formation energies lay 0.12 eV per atom below measured enthalpies on average without the coupling, and 0.03 below with it.", "The hull is built from a list of measured and predicted phases of these elements, in the same method. Most of those were relaxed by a learned potential and then loosely by DFT, which in a few left the potential's cell as it was.", "Without spin–orbit coupling, which lowers free atoms of Tl, Pb, Bi and Po, the cohesive energy is too high.", "A label such as P1 counts that element's sites, in the structure's order.", "The formation energy is relative to bcc Rb, rhombohedral Bi, black P (measured enthalpies usually start from red P or else from white P, which lies higher) and orthorhombic S₈.", "Our list of phases has no other structure of this formula, so none was compared.", "Without spin–orbit coupling, the gap in r²SCAN+rVV10 of a compound of Pb, Bi or Po can be far wider than the real one, as it is in PbTe and Bi₂Te₃.", "With spin–orbit coupling a gap in r²SCAN+rVV10 is usually too narrow, so it needn't be nearer the real one than the gap without."], "structure": {"cell": {"a": 6.689, "b": 7.351, "c": 10.148, "beta": 92.77}, "sites": [["Rb", "2a", 0.211, 0, 0.0012], ["Bi", "2a", 0.283, 0.2328, 0.4833], ["P", "2a", 0.1836, 0.7047, 0.3298], ["P", "2a", 0.2873, 0.4718, 0.2082], ["S", "2a", 0.0786, 0.2942, 0.7475], ["S", "2a", 0.0761, 0.2805, 0.2407], ["S", "2a", 0.1537, 0.5892, 0.5132], ["S", "2a", 0.3055, 0.5459, 0.0226], ["S", "2a", 0.4099, 0.8926, 0.3304], ["S", "2a", 0.4565, 0.89, 0.6881]], "relaxed_in": "r²SCAN+rVV10", "before_relaxation": {"source": "a guess, made by putting other elements into another crystal's structure, and relaxing or resizing it with learned potentials", "space_group": "P2_1", "cell": {"a": 6.785, "b": 7.578, "c": 10.177, "beta": 92.79}, "sites": [["Rb", "2a", 0.208, 0, 0.0018], ["Bi", "2a", 0.2981, 0.2583, 0.49], ["P", "2a", 0.1877, 0.7037, 0.3332], ["P", "2a", 0.2881, 0.478, 0.2088], ["S", "2a", 0.0732, 0.2897, 0.7417], ["S", "2a", 0.0836, 0.2903, 0.2413], ["S", "2a", 0.1658, 0.5921, 0.517], ["S", "2a", 0.3063, 0.553, 0.0246], ["S", "2a", 0.4042, 0.8928, 0.3309], ["S", "2a", 0.4563, 0.9027, 0.6892]]}}, "values": {"formation_energy_eV_per_atom": -0.642, "energy_above_hull_meV_per_atom": 0, "cohesive_energy_eV_per_atom": 3.53, "band_gap_eV": 2.61, "gap_is_direct": false, "least_direct_gap_eV": 2.63, "density_g_per_cm3": 3.66, "volume_Å3_per_atom": 24.92, "magnetic_order": "none", "formation_energy_with_spin_orbit_eV_per_atom": -0.608, "band_gap_with_spin_orbit_eV": 1.9, "least_direct_gap_with_spin_orbit_eV": 2.0, "dimensions_of_bonding": 3, "is_polar": true, "nearest_neighbours_Å": {"P–S": 1.97, "Bi–S": 2.77, "Rb–S": 3.27}, "neighbours": {"Rb": "10 S at 3.27 to 4.07 Å [1 more S at 4.74 Å]", "Bi": "7 S at 2.77 to 3.11 Å [1 more S at 3.43 Å]", "P1 and P2": "3 S at 1.97 to 2.06 Å and 1 P at 2.24 Å", "S1 and S2": "1 P at 2.00 to 2.03 Å, 1 Bi at 2.79 to 3.10 Å and 2 Rb at 3.34 to 3.61 Å", "S3": "1 P at 2.06 Å and 2 Bi at 2.78 and 3.11 Å", "S4": "1 P at 1.97 Å and 4 Rb (3 at 3.27 to 3.47 and 1 at 4.07 Å)", "S5": "1 P at 2.05 Å, 2 Bi at 2.97 and 3.08 Å and 1 Rb at 3.62 Å", "S6": "1 P at 2.06 Å, 1 Bi at 2.77 Å (P–S–Bi 85°) and 1 Rb at 3.73 Å"}, "shortest_distances_of_other_pairs_Å": {"Bi–P": 3.3, "Rb–P": 3.87}, "lowest_mixture_of_other_formulas": [{"formula": "Rb2BiP2S7", "space_group": "C2/c", "share_of_atoms": 0.48, "formation_energy_eV_per_atom": -0.804, "structure_is_by_analogy": true}, {"formula": "Bi4(P2S6)3", "space_group": "P2_1/c", "share_of_atoms": 0.28, "formation_energy_eV_per_atom": -0.376, "structure_is_by_analogy": true}, {"formula": "RbBiP2S7", "space_group": "P2_1/c", "share_of_atoms": 0.22, "formation_energy_eV_per_atom": -0.605, "structure_is_by_analogy": true}, {"formula": "P", "share_of_atoms": 0.02}], "energy_above_that_mixture_meV_per_atom": -18}, "notes_on_the_results": {"notes": ["Through its 7 S, Bi shares edges with 2 P, and corners with 4 Bi and 3 P. Through its 3 S, P1 shares an edge with 1 Bi, and corners with 3 Bi. Through its 3 S, P2 shares an edge with 1 Bi. That count leaves out Rb.", "No moments survive from a start with parallel spins.", "The band gap is indirect, from the zone-boundary point k = (0.5, 0, 0) to a point near k = (0.36, 0, 0.44). At their nearest, the two edges' k-points lie 0.30 Å⁻¹ apart. The least direct gap lies at the zone-boundary point k = (0.5, 0, 0). Here k is in the reciprocal axes of the conventional cell."], "on_the_method": {"known_error": "On compounds with a large volume per atom in our tests, it missed measured formation enthalpies by 0.06 eV per atom and volumes by 1.7% on average. Its competing phases and elements may have used any of our builds. Put on one zero, their energies agreed within 0.13 meV per atom in nine of ten, but about one magnetic run in fifty ended in another state."}}, "run_times": {"relaxation_and_ground_state": ["The learned potential PET-MAD, first guess at the structure, which DFT may not use (20 atoms): 14 s on 4 vCPUs (AMD EPYC).", "r²SCAN+rVV10 single point, 2 runs (20 atoms): 9 s (90 k-points) and 11 s (24 k-points, spin-polarised) on 16 vCPUs (AMD EPYC).", "r²SCAN+rVV10 single point (20 atoms, 12 k-points): 10 s on 4 vCPUs (AMD EPYC).", "r²SCAN+rVV10 relaxation (20 atoms, 24 k-points, 8 steps): 24 s on 16 vCPUs (Intel Xeon).", "r²SCAN+rVV10 single point with band energies, 2 runs (20 atoms, 24 k-points): 11 s (bands at 53 k-points) and 16 s (bands at 58 k-points) on 16 vCPUs (AMD EPYC).", "r²SCAN+rVV10+SOC single point with band energies, 2 runs (20 atoms, 12 k-points): 17 s (with a search for the band edges over many further k-points) and 24 s (bands at 14 k-points) on 16 vCPUs.", "Together these used 31 vCPU-minutes."]}}